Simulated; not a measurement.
{"formula": "CdO", "space_group": "Fm-3m", "property": "the cohesive energy, and the share of it that comes from correlation", "method": {"name": "AFQMC on cohesion, starting from the crystal as relaxed in r²SCAN", "program": "Our DFT code; VASP 6.6.1", "as_run": ["Our DFT code calculated the energy by auxiliary-field quantum Monte Carlo (AFQMC) for the structure that r²SCAN relaxed, in a supercell of 8 atoms at one k-point, with a basis made from PBEsol's orbitals. VASP carried it to the infinite crystal by the random-phase approximation (RPA) on Hartree–Fock orbitals."], "by_quantity": ["cohesive energy: AFQMC"], "in_general": "Auxiliary-field quantum Monte Carlo (AFQMC), without a constraint, in a supercell of up to 168 electrons, carried to the infinite crystal by Hartree–Fock and the random-phase approximation (RPA). It leaves out vibrations and spin–orbit coupling. Our DFT code does the random walk, with harder atomic datasets than a ground state's, at their own cutoff. VASP gives Hartree–Fock and the RPA. Our own scripts choose the supercells, extrapolate in the basis and the k-mesh, and add the parts.", "caveats": ["The error is judged from tests against measurements, the walk's noise and the supercell's shape."]}, "notes": ["Our DFT code calculated the energy by auxiliary-field quantum Monte Carlo (AFQMC) for the structure that r²SCAN relaxed, in a supercell of 8 atoms at one k-point, with a basis made from PBEsol's orbitals. VASP carried it to the infinite crystal by the random-phase approximation (RPA) on Hartree–Fock orbitals.", "The error is judged from tests against measurements, the walk's noise and the supercell's shape. Much of it cancels between two forms of one formula, whose corrections have differed by about 0.02 eV per atom in our runs. The walk had 234 orbitals, and was carried to a complete basis by walking with more for each electron in a cell of 2 atoms."], "caution": "Some of these results are doubtful; see the notes after them.", "values": {"cohesive_energy_by_AFQMC_in_eV_per_atom": 3.22, "correction_by_AFQMC_to_the_cohesive_energy_in_eV_per_atom": 0.01, "share_of_the_cohesive_energy_that_comes_from_correlation_in_%": 54}, "structure": {"cell": {"a": 4.706}, "sites": [["Cd", "4a", 0, 0, 0], ["O", "4b", 0.5, 0.5, 0.5]], "relaxed_in": "r²SCAN", "starting_structure": "a measured one from the Crystallography Open Database"}, "notes_on_the_results": {"notes": ["Cohesive energy by AFQMC: 3.22 ± 0.06 eV per atom, from free atoms that are calculated in the same way, without zero-point motion.", "r²SCAN itself gives 3.21 eV per atom, so the correction by AFQMC is 0.01 ± 0.06.", "That correction is no more than its error, so it doesn't settle whether the two methods disagree.", "On the same structure, Hartree–Fock gives 1.49 eV per atom, and with the RPA's correlation on its orbitals it gives 2.74. The walk adds 0.48 to that, since the RPA overstates the free atoms' correlation more than the crystal's. So correlation gives 54 ± 1% of the cohesive energy."], "on_the_method": {"uncertainty_of_the_calculation": {"cohesive energy": "0.06 eV per atom"}}}, "run_times": {"this_calculation": ["Our DFT code, PBEsol ground state (2 atoms, 150 k-points): 3 s on 4 vCPUs (Intel Xeon).", "Our DFT code, free-projection AFQMC energy with its PBEsol orbitals (8 atoms, 1 k-point, 72 correlated electrons, 234 orbitals, statistical error of 1.2 meV per atom): 16 min on 32 vCPUs (Intel Xeon).", "Our DFT code, free-projection AFQMC energy with its PBEsol orbitals, 3 runs (2 atoms, 1 k-point, 18 correlated electrons): from 21 s (59 orbitals, statistical error of 1.8 meV per atom) to 6.1 min (207 orbitals, statistical error of 2.5 meV per atom) on 16 vCPUs (Intel Xeon), summing to 7.4 min."]}}